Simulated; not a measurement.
{"formula": "Ca3CrTa3N8", "space_group": "R-3m", "property": "Bader charges", "method": {"name": "r²SCAN, with Bader's analysis of the density", "program": "our DFT code", "known_error": "In our tests on over 100 crystals, our DFT code's and VASP's mean charges of an element differed by 0.01 e in the median, and by about 0.3 e at most, in perchlorates, where our DFT code's match a calculation with all the electrons."}, "notes": ["Sites are numbered by element in the order of the structure's list, and are given only where an element's atoms differ by 0.05 e or more.", "A Bader charge is not an oxidation state: in a salt it's usually smaller, and in an alloy it also counts how the atoms share the space.", "Our own script averages the atoms' charges, and gives any maximum of the density on a bond between two like atoms of a non-metal or metalloid to those atoms.", "The values leave out spin–orbit coupling.", "The remaining notes are on the crystal's structure and ground state.", "r²SCAN can choose the wrong magnetic order, or give one to a crystal that really has none."], "caution": "The crystal's structure or ground state is in some doubt; see the notes after the results.", "structure": {"cell": {"a": 6.228, "c": 16.656}, "sites": [["Ca", "9d", 0.5, 0, 0.5], ["Cr", "3a", 0, 0, 0], ["Ta", "9e", 0.5, 0, 0], ["N", "6c", 0, 0, 0.2622], ["N", "18h", 0.165, 0.835, 0.6013]], "relaxed_in": "r²SCAN", "starting_structure": "a calculated one from the Alexandria database"}, "values": {"mean_charges_e": {"Ca": 1.46, "Cr": 1.57, "Ta": 2.58, "N": -1.71}, "charges_of_unlike_sites_e": {"N1": -1.8, "N2": -1.68}, "mean_basin_volumes_Å3": {"Ca": 11.5, "Cr": 8.4, "Ta": 9.9, "N": 14.2}}, "ground_state": {"method": "r²SCAN", "program": "our DFT code", "energy_above_hull_meV_per_atom": 55, "magnetic_order": "antiferromagnetic"}, "notes_on_the_results": {"notes": ["The remaining notes are on the crystal's structure and ground state.", "Calculated moments can open a gap as narrow as this crystal's in one that is really a metal, as r²SCAN's do in TaSe₂, though a real gap may also be wider."]}, "run_times": {"this_property": ["Our DFT code, r²SCAN single point with Bader charges (30 atoms, 224 k-points, spin-polarised): 66 s on 16 vCPUs (AMD EPYC)."]}}